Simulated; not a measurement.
{"formula": "Ca3Pd3Sn8", "space_group": "C2/m", "property": "Bader charges", "method": {"name": "r²SCAN, with Bader's analysis of the density", "program": "our DFT code", "known_error": "In our tests on over 100 crystals, our DFT code's and VASP's mean charges of an element differed by 0.01 e in the median, and by about 0.3 e at most, in perchlorates, where our DFT code's match a calculation with all the electrons."}, "notes": ["Sites are numbered by element in the order of the structure's list, and are given only where an element's atoms differ by 0.05 e or more.", "A Bader charge is not an oxidation state: in a salt it's usually smaller, and in an alloy it also counts how the atoms share the space.", "Our own script averages the atoms' charges, and gives any maximum of the density on a bond between two like atoms of a non-metal or metalloid to those atoms.", "Electrons between the atoms, as in an electride, count as an atom's unless the density has a maximum there.", "The values leave out spin–orbit coupling.", "The remaining notes are on the crystal's structure and ground state.", "r²SCAN puts grey tin, the reference for Sn, about 0.1 eV per atom too far below white tin, the metal (against the real difference in Mehl et al., arXiv:2010.07168). So a metal's formation energy can be about 0.1 eV too high for each Sn atom, as our fit to measured intermetallics also finds, with a wide scatter. That changes its energy above the hull only where elemental Sn is a competing phase."], "structure": {"cell": {"a": 16.655, "b": 4.982, "c": 10.008, "beta": 125.98}, "sites": [["Ca", "2a", 0, 0, 0], ["Ca", "4i", 0.2873, 0, 0.3051], ["Pd", "2c", 0, 0, 0.5], ["Pd", "4i", 0.3494, 0, 0.6866], ["Sn", "4i", 0.1428, 0, 0.8523], ["Sn", "4i", 0.1471, 0, 0.4321], ["Sn", "4i", 0.3493, 0, 0.9509], ["Sn", "4i", 0.4952, 0, 0.3315]], "relaxed_in": "r²SCAN", "starting_structure": "a calculated one from the Alexandria database"}, "values": {"mean_charges_e": {"Ca": 1.38, "Pd": -0.86, "Sn": -0.19}, "charges_of_unlike_sites_e": {"Pd1": -0.68, "Pd2": -0.95, "Sn1": -0.26, "Sn2": -0.12, "Sn3": -0.41, "Sn4": 0.02}, "mean_basin_volumes_Å3": {"Ca": 14.9, "Pd": 23.6, "Sn": 27.5}}, "ground_state": {"method": "r²SCAN", "program": "our DFT code", "energy_above_hull_meV_per_atom": 96, "magnetic_order": "none"}, "run_times": {"this_property": ["Our DFT code, r²SCAN single point with Bader charges (14 atoms, 288 k-points): 21 s on 16 vCPUs (Intel Xeon)."]}}